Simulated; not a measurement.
{"formula": "CsAgBe2Cl6", "space_group": "C2/c", "property": "relaxed structure and formation energy", "method": {"name": "r²SCAN+rVV10", "program": "dft"}, "notes": ["A learned potential took the relaxation's first steps, and DFT finished it. No distortion of lower symmetry was looked for, except any that an order of spins or orbitals brings, so the crystal may be unstable against one.", "The hull is built from a list of measured and predicted phases of these elements, in the same method. Most of those were relaxed by a learned potential and then loosely by DFT, which in a few left the potential's cell as it was.", "In our tests the cohesive energies of 22 transition metals missed by 0.4 eV per atom on average, and a compound carries its elements' errors in proportion.", "A label such as Cl1 counts that element's sites, in the structure's order.", "The formation energy is relative to bcc Cs, fcc Ag, hcp Be and Cl₂ molecules.", "Our list of phases has no other structure of this formula, so none was compared.", "r²SCAN+rVV10 puts Cu's and Ag's filled d levels too high, so such a compound's gap is typically 1 to 2 eV too narrow, and can close."], "caution": "Some of these results are doubtful; see the notes after them.", "structure": {"cell": {"a": 8.726, "b": 18.025, "c": 7.453, "beta": 110.98}, "sites": [["Cs", "4e", 0, 0.1465, 0.25], ["Ag", "4e", 0, 0.5187, 0.25], ["Be", "8f", 0.1951, 0.3762, 0.202], ["Cl", "8f", -0.0209, 0.3818, -0.0003], ["Cl", "8f", 0.2002, 0.2162, 0.7226], ["Cl", "8f", 0.1967, 0.0313, 0.6903]], "relaxed_in": "r²SCAN+rVV10", "before_relaxation": {"source": "a calculated one from the Alexandria database", "space_group": "C2/c", "cell": {"a": 9.909, "b": 16.633, "c": 8.434, "beta": 109.7}, "sites": [["Cs", "4e", 0, 0.1681, 0.25], ["Ag", "4e", 0, 0.5522, 0.25], ["Be", "8f", 0.2031, 0.3903, 0.2216], ["Cl", "8f", 0.0217, 0.3764, 0.0393], ["Cl", "8f", 0.184, 0.2019, 0.6884], ["Cl", "8f", 0.2353, 0.0031, 0.6882]]}}, "values": {"formation_energy_eV_per_atom": -1.589, "energy_above_hull_meV_per_atom": 87, "cohesive_energy_eV_per_atom": 3.55, "band_gap_eV": 4.23, "gap_is_direct": false, "least_direct_gap_eV": 4.35, "density_g_per_cm3": 2.86, "volume_Å3_per_atom": 27.36, "magnetic_order": "none", "dimensions_of_bonding": 3, "is_polar": false, "nearest_neighbours_Å": {"Be–Cl": 1.88, "Ag–Cl": 2.64, "Cs–Cl": 3.55}, "neighbours": {"Cs": "10 Cl (4 at 3.55, 4 at 3.74 and 2 at 3.95 Å) [2 more Cl at 4.61 Å]", "Ag": "6 Cl (2 at 2.64, 2 at 2.68 and 2 at 3.06 Å) [AgCl₆ octahedron, uneven bonds, angles 71 to 115°]", "Be": "3 Cl (1 at 1.88, 1 at 1.94 and 1 at 1.95 Å) [BeCl₃ trigonal plane]", "Cl1": "1 Be at 1.95 Å, 2 Ag at 2.64 and 3.06 Å and 1 Cs at 3.95 Å", "Cl2": "1 Be at 1.88 Å and 2 Cs at 3.55 Å", "Cl3": "1 Be at 1.94 Å, 1 Ag at 2.68 Å and 2 Cs at 3.74 Å"}, "shortest_distances_of_other_pairs_Å": {"Ag–Be": 3.17, "Be–Be": 3.72, "Ag–Ag": 3.79}, "lowest_mixture_of_other_formulas": [{"formula": "CsBe2Cl5", "space_group": "C2", "share_of_atoms": 0.8, "formation_energy_eV_per_atom": -1.927, "structure_is_by_analogy": true}, {"formula": "AgCl", "space_group": "Fm-3m", "share_of_atoms": 0.2, "formation_energy_eV_per_atom": -0.673, "structure_is_from": "the Materials Project"}], "energy_above_that_mixture_meV_per_atom": 87}, "notes_on_the_results": {"notes": ["The crystal's relaxation moved far from the starting structure.", "Through its 6 Cl, Ag shares edges with 2 Ag and 2 Be, and corners with 2 Be. Through its 3 Cl, Be shares an edge with 1 Ag, and a corner with 1 Ag. That count leaves out Cs.", "No moments survive from a start with parallel spins.", "The band gap is indirect, from a point near k = (0.5, 0.03, 0.1) to Γ. The least direct gap lies at Γ. Here k is in the reciprocal axes of the conventional cell."], "on_the_method": {"known_error": "On compounds with a large volume per atom in our tests, it missed measured formation enthalpies by 0.06 eV per atom and volumes by 1.7% on average. Its competing phases and elements may have used any of our builds. Put on one zero, their energies agreed within 0.13 meV per atom in nine of ten, but about one magnetic run in fifty ended in another state."}}, "run_times": {"relaxation_and_ground_state": ["The learned potential PET-MAD, first guess at the structure, which DFT may not use (20 atoms): 13 s on 4 vCPUs (AMD EPYC).", "r²SCAN+rVV10 single point, 2 runs (20 atoms): 9 s (3×3×3 k-mesh, spin-polarised) and 14 s (80 k-points) on 16 vCPUs (Intel Xeon).", "r²SCAN+rVV10 relaxation, 2 runs (20 atoms): 11 s (20 k-points, 2 steps) and 36 s (3×3×3 k-mesh, 16 steps) on 16 vCPUs (Intel Xeon).", "r²SCAN+rVV10 single point with band energies, 2 runs (20 atoms, 20 k-points): 11 s (bands at 22 k-points) and 22 s (bands at 67 k-points) on 16 vCPUs (Intel Xeon).", "Together these used 28 vCPU-minutes."]}}